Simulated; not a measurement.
{"formula": "CsV3O8", "space_group": "P2_1/m", "property": "Seebeck coefficient against doping and temperature", "of": {"carriers": "holes"}, "method": {"name": "Boltzmann equation at a constant relaxation time, on r²SCAN's bands with spin–orbit coupling", "program": "The DFT code and BoltzTraP2 26.3.1", "known_error": "In our only tests with gaps over 1 eV in r²SCAN, on three oxides and TiCoSb, whose gaps reach 2.2 eV, it fell short of all 14 measured coefficients, typically by a third. Our checks add no k-points between the lines that a note describes, so a value can occasionally be off by several times what they show, above all where many bands cross near an edge, as in a supercell."}, "notes": ["Each mass is that of one parabolic band with as many holes and the same conductivity or Seebeck coefficient.", "While one sign of carrier conducts, the coefficient depends on how the relaxation time changes with energy, and not on its length. The second set of values has scattering in proportion to the density of states, which in doped crystals missed measurements by more, nearly always falling short, and sometimes had the wrong sign.", "Doping only moves the Fermi level in the static crystal's bands, which is crude at 10²¹ per cm³. Phonon drag and polarons are left out, and whether the crystal can be so doped or so heated isn't calculated.", "The remaining notes are on the crystal's structure and ground state.", "In our tests on thirteen oxides of pentavalent V, the gap in r²SCAN was from 13% narrower than the measured one to 30% wider, and more often wider."], "caution": "Some of these results are doubtful; see the notes after them.", "structure": {"cell": {"a": 5.033, "b": 8.519, "c": 8.298, "beta": 96.35}, "sites": [["Cs", "2e", 0.0645, 0.25, 0.4463], ["V", "2e", 0.0816, 0.25, 0.9371], ["V", "4f", 0.4331, 0.5566, 0.1719], ["O", "2e", 0.4288, 0.25, 0.7631], ["O", "2e", 0.8938, 0.25, 0.0784], ["O", "4f", 0.1079, 0.6024, 0.2084], ["O", "4f", 0.3223, 0.0892, 0.9967], ["O", "4f", 0.4454, 0.5562, 0.685]], "relaxed_in": "r²SCAN", "starting_structure": "a calculated one from the Materials Project"}, "values": {"net_doping_per_cm3": [1e+18, 1e+19, 1e+20, 1e+21], "seebeck_coefficient_microvolt_per_K": {"300 K": [766, 568, 370, 174], "600 K": [812, 613, 415, 214], "900 K": [843, 644, 446, 247]}, "seebeck_coefficient_with_scattering_by_density_of_states_microvolt_per_K": {"300 K": [744, 546, 348, 157], "600 K": [803, 604, 406, 208], "900 K": [842, 643, 445, 248]}, "seebeck_coefficient_by_axis_microvolt_per_K": {"best conducting": {"300 K": [744, 545, 347, 195], "600 K": [815, 617, 418, 214], "900 K": [831, 633, 434, 232]}, "second": {"300 K": [791, 593, 394, 151], "600 K": [806, 608, 410, 213], "900 K": [854, 655, 457, 262]}, "third": {"300 K": [663, 465, 269, 125], "600 K": [855, 657, 462, null], "900 K": [null, null, null, null]}}, "conductivity_over_relaxation_time_1e18_per_ohm_m_s": {"300 K": [0.0031, 0.031, 0.31, 3.1], "600 K": [0.0027, 0.027, 0.27, 2.6], "900 K": [0.0023, 0.023, 0.23, 2.2]}, "conductivity_over_relaxation_time_by_axis_1e18_per_ohm_m_s": {"best conducting": {"300 K": [0.0046, 0.046, 0.46, 4.9], "600 K": [0.0045, 0.045, 0.45, 4.4], "900 K": [0.0037, 0.037, 0.37, 3.6]}, "second": {"300 K": [0.0045, 0.045, 0.45, 4.2], "600 K": [0.0036, 0.036, 0.36, 3.3], "900 K": [0.0031, 0.031, 0.31, 3.0]}, "third": {"300 K": [0.0001, 0.001, 0.0094, 0.052], "600 K": [6.6e-05, 0.00066, 0.0065, null], "900 K": [null, null, null, null]}}, "fermi_level_below_the_valence_band_top_eV": {"300 K": [-0.17, -0.11, -0.05, 0.02], "600 K": [-0.39, -0.27, -0.15, -0.02], "900 K": [-0.62, -0.44, -0.26, -0.07]}, "conductivity_mass_in_electron_masses": {"300 K": [9.2, 9.2, 9.2, 9.2], "600 K": [10, 10, 10, 11], "900 K": [12, 12, 12, 13]}, "seebeck_mass_in_electron_masses": {"300 K": [8.3, 8.2, 8.2, 7.6], "600 K": [5.9, 5.9, 5.8, 5.4], "900 K": [5.0, 5.0, 5.0, 4.8]}, "highest_power_factor_over_relaxation_time_1e10_W_per_m_K2_s": {"300 K": 9.3, "600 K": 12, "900 K": 14}, "doping_at_that_power_factor_per_cm3": {"300 K": 1e+21, "600 K": 1e+21, "900 K": 1e+21}, "seebeck_coefficient_at_that_power_factor_microvolt_per_K": {"300 K": 174, "600 K": 214, "900 K": 247}, "gap_of_these_bands_eV": 2.3}, "ground_state": {"method": "r²SCAN", "program": "dft", "energy_above_hull_meV_per_atom": 0, "magnetic_order": "none"}, "notes_on_the_results": {"notes": ["The holes are so heavy that they may hop rather than move in bands, which the calculation assumes.", "The bands have a gap of 2.30 eV, against a gap of 2.30 eV without spin–orbit coupling.", "Within 0.3 eV of their top, the valence bands have maxima at Γ (one valley), at the zone-boundary point k = (0, 0.5, 0) (one valley, 0.06 eV lower), at a point near k = (0.24, 0.5, −0.21) (2 valleys, 0.28 eV lower) and at a point near k = (0, 0.33, 0) (2 valleys, 0.29 eV lower). Here k is in the reciprocal axes of the conventional cell. Valleys with a barrier of under 15 meV between them count as one. Where two bands cross, the interpolation can make the crossing look like a valley.", "The sums count the calculated bands' states within 1.2 eV of the band edges, with BoltzTraP2's limit on the Fermi function's argument (fd._FD_XMAX) set to 60. For the second set, our script finds the mean squared velocity at each energy in bins of 0.005 meV, on up to eight randomly shifted k-meshes.", "BoltzTraP2 interpolated the bands from 343 k-points that symmetry leaves distinct, and misses further points near the edges by about 1 meV. The crystal's lattice planes lie up to 8.5 Å apart, so each k-point near a band edge was put on a line of 12 across the zone, at right angles to those planes. As a check, the sums were repeated with lines of half as many, and with a Fourier series that is smoother from one line to the next, each time with other random shifts. That changes the given tables of Seebeck coefficients and conductivities by 5% or less, with a coefficient's size taken as at least 86 μV/K and at most 500. Any that it changes by over 5%, or doesn't give, is null, as is an axis's coefficient wherever its conductivity is. So is any mass or power factor that rests on one, or itself changes by over 10%, or whose best doping isn't settled.", "The values without an axis are for grains of all orientations side by side. In so low a symmetry the axes are the conductivity's principal ones, which are found anew at each doping and temperature. It can conduct under 5% as well along the third as it does at best, so the coefficient there is of little use.", "The highest power factor is sought among the dopings of 10¹⁷ to 10²¹ per cm³ that give the coefficient the carriers' own sign, and leave the Fermi level within 0.5 eV of the gap. At 300, 600 and 900 K it is still rising at one of those limits.", "The remaining notes are on the crystal's structure and ground state.", "Learned potentials relaxed some other structures of this formula and put them higher, and DFT didn't calculate them, so one may still be lower."]}, "run_times": {"this_property": ["r²SCAN+SOC single point with band energies, 2 runs (24 atoms, 36 k-points): 37 s (bands at 42 k-points) and 50 s (bands at 110 k-points) on 16 vCPUs.", "r²SCAN+SOC single point with band energies, 2 runs (24 atoms, 36 k-points): 2.1 min (bands at 119 k-points) and 2.3 min (bands at 118 k-points) on 16 vCPUs (Intel Xeon).", "BoltzTraP2, band interpolation and Boltzmann transport, 3 runs (24 atoms, 18 bands): from 16 s (343 irreducible k-points) to 20 s (179 irreducible k-points) on 4 vCPUs (AMD EPYC), summing to 54 s.", "BoltzTraP2, band interpolation and search for valleys (24 atoms, 18 bands, 112 irreducible k-points): 3 s on 4 vCPUs (AMD EPYC).", "Together these used 97 vCPU-minutes."]}}